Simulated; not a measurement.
{"formula": "Y2Zn", "space_group": "Pnma", "property": "plasma frequency and Fermi velocity", "method": {"name": "r²SCAN", "program": "The DFT code and BoltzTraP2 26.3.1", "known_error": "In our tests on 28 metals, its plasma frequencies missed the measured ones by 13% in the median and were mostly too high, most of all in the magnets Fe and FeSn, at 1.7 and 2.6 times the measured."}, "notes": ["BoltzTraP2 interpolated the bands from 308 irreducible k-points. The sums over the Fermi surface are at 300 K, without spin–orbit coupling. The plasma frequency is Drude's, unscreened. All electrons are taken to have one mean free path λ, which isn't calculated. Correlations that make electrons heavier are left out."], "values": {"plasma_frequency_eV": 1.43, "rms_fermi_velocity_1e5_m_per_s": 2.66, "resistivity_times_mean_free_path_1e-16_ohm_m2": 69.3, "lowest_plasma_frequency_eV": 1.28, "highest_plasma_frequency_eV": 1.55, "resistivity_times_mean_free_path_along_best_axis_1e-16_ohm_m2": 57.5, "resistivity_times_mean_free_path_along_worst_axis_1e-16_ohm_m2": 83.8}, "structure": {"cell": {"a": 6.851, "b": 5.018, "c": 9.035}, "sites": [["Y", "4c", 0.0149, 0.25, 0.1886], ["Y", "4c", 0.1639, 0.25, 0.5785], ["Zn", "4c", 0.2326, 0.25, 0.9008]], "relaxed_in": "r²SCAN", "starting_structure": "a calculated one from the Open Quantum Materials Database"}, "ground_state": {"method": "r²SCAN", "program": "dft", "energy_above_hull_meV_per_atom": 0, "magnetic_order": "none"}, "notes_on_the_results": {"notes": ["The plasma frequency is 1.55 eV along a, 1.46 along c and 1.28 along b, with a root mean square of 1.43. On their own k-mesh, these sums have 0.29 states per eV and atom at the Fermi level.", "The resistivity times λ is 57.5 × 10⁻¹⁶ Ω m² along a, 71.5 along c and 83.8 along b, with a harmonic mean of 69.3."]}, "run_times": {"this_property": ["r²SCAN single point with band energies, 5 runs (12 atoms, 144 k-points): from 10 s (bands at 54 k-points) to 22 s (bands at 320 k-points) on 16 vCPUs (AMD EPYC), summing to 82 s.", "BoltzTraP2, band interpolation and Boltzmann transport, 3 runs (12 atoms, 8 bands): from 3 s (54 irreducible k-points) to 4 s (308 irreducible k-points) on 4 vCPUs (AMD EPYC), summing to 11 s.", "Together these used 23 vCPU-minutes."]}}